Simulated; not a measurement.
{"material": "amorphous Ge₂₁Sb₁₄Se₄₈.₁Te₁₆.₉", "family": "chalcogenide glasses", "design": {"Ge": 21, "As": 0, "Sb": 14, "Si": 0, "Ga": 0, "chalcogens": {"Se": 74, "Te": 26}}, "nominal_atomic_percent": {"Ge": 21, "Sb": 14, "Se": 48.1, "Te": 16.9}, "method": "A learned potential (a NEP fitted to r²SCAN-D3) cooled 16 melts of about 400 atoms from 1400 K at 0.5 K/ps in LAMMPS. The melts were cooled under 0.1 GPa, which was then released. The densities and neighbours are the potential's, at 300 K, over the 16 that stayed amorphous. The mean coordination counts an atom's neighbours, which lie within 1.18 times the sum of the covalent radii. The neighbours are counted in the same way. The rest are means over small cells, which the potential quenched faster. r²SCAN-D3 in the DFT code relaxed the atoms without spin, in a cell whose volume the potential had set, and HSE06 was run on the result. A gap lies between a cell's highest filled and lowest empty levels at Γ. The gap without tail states leaves about four orbitals per hundred atoms out of each band. The formation energy is from the elements' crystals, with no correction. The quench is many orders of magnitude faster than any real melt's, and the glass has no hydrogen or pores, so a deposited film may be denser or lighter. This composition may crystallise or unmix when it is really melted. In tests r²SCAN-D3 lowered the potential's resting cells by 20 to 75 meV/atom, so the potential's structures are approximate.", "check_against_measurements": {"summary": "This method's density was compared with 44 bulk chalcogenide glasses. It was 5% low on average and 12% low at worst, and a change between any two was off by 4.4% (root mean square). Between like glasses of one series it did no better than keeping the volume of an atom constant. The error follows the composition, for a reason that is unchecked. Ge–As–Se glasses with at most 25% Ge and at least 60% Se were 6 to 10% too light and GeS₂ 12%, while selenides with 33 to 40% Ge were within 2%, glasses with Ga within about 3%, and tellurides 0 to 5% too light. The number density is the same quantity over the known mean mass, so it has the same errors. No deposited film was compared, and nor was any gap, formation energy or coordination number.", "properties": {"density": {"bar": "met", "least_change_taken_as_resolved": "13%"}, "number density": {"bar": "met", "least_change_taken_as_resolved": "13%"}}}, "density_g_per_cm3": {"mean": 4.708, "standard_error": 0.009}, "atoms_per_nm3": {"mean": 30.867, "standard_error": 0.059}, "formation_energy_ev_per_atom": {"mean": -0.136, "standard_error": 0.001}, "each_glass_density_g_per_cm3": [4.74, 4.735, 4.742, 4.736, 4.619, 4.714, 4.741, 4.674, 4.746, 4.661, 4.695, 4.681, 4.698, 4.684, 4.72, 4.738], "small_cells": {"asked": 6, "relaxed": 6, "with_hse06": 6, "whose_relaxation_ended_early": 0, "with_crystalline_order": 0}, "run_times": ["a learned potential's quench at 0.5 K/ps in LAMMPS, 4 melts to a run, 4 runs (399 to 401 atoms): 5,591 to 5,796 s each on 4 vCPUs (AMD EPYC).", "a learned potential's quench of 6 small cells in LAMMPS (82 atoms): 195 s on 4 vCPUs (AMD EPYC).", "r²SCAN-D3 relaxation, 6 runs (78 to 83 atoms): 170 to 531 s each on 16 vCPUs (AMD EPYC).", "r²SCAN-D3 single point, 6 runs (78 to 83 atoms): 11 to 20 s each on 16 vCPUs (AMD EPYC).", "HSE06 single point, 6 runs (78 to 83 atoms): 43 to 52 s each on 16 vCPUs (AMD EPYC)."]}